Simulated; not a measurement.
{"formula": "Pd2Si", "space_group": "P-62m", "property": "vacancy", "of": {"defect": "Si vacancy", "charge": 0}, "method": {"name": "r²SCAN supercell, relaxed in a fixed cell", "program": "dft", "known_error": "In 25 pure metals the vacancy's energy was 0.3 eV from the measured one on average and up to 1.1 eV off; no alloy or metallic compound was checked, and of magnetic compounds only two oxides, whose O vacancies were 0.3 and 0.9 eV too high."}, "notes": ["An element's sites are numbered in the order in which the structure lists them."], "values": {"formation_energy_with_its_atom_put_in_its_element_eV": null, "element_as": null, "change_of_net_moment_muB": null}, "structure": {"cell": {"a": 6.464, "c": 3.509}, "sites": [["Pd", "3f", 0.3937, 0, 0], ["Pd", "3g", 0.7354, 0, 0.5], ["Si", "1a", 0, 0, 0], ["Si", "2d", "1/3", "2/3", 0.5]], "relaxed_in": "r²SCAN", "starting_structure": "a measured one from the Crystallography Open Database"}, "ground_state": {"method": "r²SCAN", "program": "dft", "energy_above_hull_meV_per_atom": 0, "magnetic_order": "none"}, "notes_on_the_results": {"notes": ["Its energy isn't settled. Of the 18 atoms over 5.1 Å away, it moves 2 by more than the 0.5 Å that is allowed. The largest such move is Si's 0.80 Å, so the supercell may be too small for it, or the crystal unstable. In a supercell of 54 atoms that repeats every 9.5 Å, the calculation gave 1.81 eV for the vacancy on Si2, against Si (space group Fd-3m). A lone vacancy's energy in this crystal may be very different, so nothing here counts as a value. A learned potential (PET-OMat) gave DFT its first guess."]}, "run_times": {"this_property": ["The learned potential PET-OMat, relaxations of a supercell with a vacancy (53 atoms, 2 defect positions): 47 s on 16 vCPUs (AMD EPYC).", "r²SCAN relaxation in a fixed cell, 5 runs (3×3×3 k-mesh): from 84 s (53 atoms, 4 steps) to 14 min (54 atoms, 8 steps) on 16 vCPUs, summing to 31 min.", "r²SCAN single point, 11 runs (53 atoms): from 33 s (3×3×3 k-mesh) to 4.0 min (243 k-points) on 16 vCPUs, summing to 23 min.", "r²SCAN single point, 2 runs (9 atoms): 10 s (162 k-points) and 30 s (1,458 k-points) on 4 vCPUs (Intel Xeon).", "Together these used 15 vCPU-hours.", "Its runs, timed or not, include those on the perfect crystal, but not any shared ones behind its element's energy."]}}